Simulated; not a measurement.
{"formula": "Yb3Ir4Ge13", "space_group": "Pm-3n", "property": "relaxed structure and formation energy", "method": {"name": "r²SCAN", "program": "dft", "known_error": "On alloys and other crystals with few anions or none in our tests, it missed measured formation enthalpies by 0.05 eV per atom and volumes by 1.5% on average. Its competing phases and elements may have used any of our builds. Put on one zero, their energies agreed within 0.13 meV per atom in nine of ten, but about one magnetic run in fifty ended in another state."}, "notes": ["A learned potential took the relaxation's first steps, and DFT finished it. No distortion of lower symmetry was looked for, except any that an order of spins or orbitals brings, so the crystal may be unstable against one.", "The values with spin–orbit coupling rest on a further run, with no atom moved and the spins started along c. All the others leave it out.", "The hull is built from a list of measured and predicted phases of these elements, in the same method. Most of those were relaxed by a learned potential and then loosely by DFT, which in a few left the potential's cell as it was.", "In our tests the cohesive energies of 22 transition metals missed by 0.4 eV per atom on average, and a compound carries its elements' errors in proportion.", "The states at the Fermi level are averaged over about 0.1 eV.", "A label such as Ge1 counts that element's sites, in the structure's order.", "The formation energy is relative to fcc Yb, fcc Ir and diamond Ge.", "Our list of phases has no other structure of this formula, so none was compared.", "r²SCAN binds trivalent Yb too weakly, by about 0.6 eV for each Yb atom beyond its usual error, and divalent YbCl₂ by 0.4, in our tests against measurement. It also puts Yb's filled 4f levels too high, which narrows the gap of a compound of divalent Yb or closes it."], "caution": "Some of these results are doubtful; see the notes after them.", "structure": {"cell": {"a": 8.984}, "sites": [["Yb", "6c", 0.25, 0, 0.5], ["Ir", "8e", 0.25, 0.25, 0.25], ["Ge", "2a", 0, 0, 0], ["Ge", "24k", 0, 0.1426, 0.3013]], "relaxed_in": "r²SCAN", "before_relaxation": {"source": "a calculated one from the Materials Project", "space_group": "Pm-3n", "cell": {"a": 9.055}, "sites": [["Yb", "6c", 0.25, 0, 0.5], ["Ir", "8e", 0.25, 0.25, 0.25], ["Ge", "2a", 0, 0, 0], ["Ge", "24k", 0, 0.1449, 0.3068]]}}, "values": {"formation_energy_eV_per_atom": -0.466, "energy_above_hull_meV_per_atom": 34, "cohesive_energy_eV_per_atom": 4.72, "band_gap_eV": 0.0, "states_at_fermi_level_per_eV_per_atom": 0.56, "unenhanced_sommerfeld_coefficient_mJ_per_K2_per_mol_of_atoms": 1.32, "density_g_per_cm3": 10.22, "volume_Å3_per_atom": 18.13, "magnetic_order": "ferromagnetic", "kind_of_order_is_decided_in_this_method": false, "net_moment_μB_per_formula_unit": 0.39, "formation_energy_with_spin_orbit_eV_per_atom": -0.465, "band_gap_with_spin_orbit_eV": 0.0, "states_at_fermi_level_with_spin_orbit_per_eV_per_atom": 0.97, "dimensions_of_bonding": 3, "is_polar": false, "nearest_neighbours_Å": {"Ir–Ge": 2.49, "Ge–Ge": 2.56, "Yb–Ge": 3.14}, "neighbours": {"Yb": "12 Ge (8 at 3.14 and 4 at 3.24 Å) and 4 Ir at 3.18 Å", "Ir": "6 Ge at 2.49 Å and 3 Yb at 3.18 Å", "Ge1": "12 Ge at 2.99 Å [distorted icosahedron]", "Ge2": "2 Ir at 2.49 Å, 4 Ge (1 at 2.56, 1 at 2.99 and 2 at 3.18 Å) and 3 Yb (2 at 3.14 and 1 at 3.24 Å)"}, "lowest_mixture_of_other_formulas": [{"formula": "YbIrGe2", "space_group": "Immm", "share_of_atoms": 0.5, "formation_energy_eV_per_atom": -0.751, "structure_is_by_analogy": true}, {"formula": "YbIr3Ge7", "space_group": "R-3c", "share_of_atoms": 0.275, "formation_energy_eV_per_atom": -0.453, "structure_is_by_analogy": true}, {"formula": "Ge", "share_of_atoms": 0.225}], "energy_above_that_mixture_meV_per_atom": 34}, "notes_on_the_results": {"notes": ["The relaxed crystal is itself among the listed phases, one from the Materials Project, and the Materials Project or the COD lists a sample in its space group.", "The magnetic order is undecided, since the lowest states are too close to rank with confidence. DFT often gives a metal weak moments that the real one lacks, so this one's may not be real.", "Spin–orbit coupling's change in the states at the Fermi level is so large that it may come from a sharp peak in the density of states, and is then unreliable."]}, "run_times": {"relaxation_and_ground_state": ["The learned potential PET-MAD, first guess at the structure, which DFT may not use (40 atoms): 15 s on 4 vCPUs (AMD EPYC).", "r²SCAN single point, 2 runs (40 atoms, spin-polarised): 72 s (54 k-points, light settings) and 81 s (3×3×3 k-mesh) on 16 vCPUs (Intel Xeon).", "r²SCAN relaxation, 3 runs (40 atoms): from 19 s (128 k-points, 3 steps) to 2.4 min (128 k-points, spin-polarised, 5 steps) on 16 vCPUs, summing to 3.9 min.", "r²SCAN single point (40 atoms, 54 k-points, light settings): 55 s on 4 vCPUs (Intel Xeon).", "r²SCAN single point, 6 runs (spin-polarised, light settings): from 25 s (40 atoms, 4×4×4 k-mesh) to 3.5 min (80 atoms, 32 k-points) on 16 vCPUs (Intel Xeon), summing to 8.4 min.", "r²SCAN single point with band energies, 2 runs (40 atoms, 128 k-points, bands at 36 k-points, spin-polarised): 61 s to 2.0 min each on 16 vCPUs.", "r²SCAN single point with density of states (40 atoms, 32 k-points, 256-point k-mesh for the density of states, spin-polarised): 33 s on 16 vCPUs (Intel Xeon).", "r²SCAN+SOC single point with density of states (40 atoms, 32 k-points, 256-point k-mesh for the density of states): 4.0 min on 16 vCPUs (Intel Xeon).", "Together these used 6.1 vCPU-hours."]}}